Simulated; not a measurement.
{"formula": "DyCoSi", "space_group": "Pnma", "property": "Bader charges", "method": {"name": "r²SCAN, with Bader's analysis of the density", "program": "our DFT code", "known_error": "In our tests on ten compounds of lanthanides with 4f in the core, our DFT code's charge on the lanthanide was 0.03 to 0.08 e higher than VASP's, and no other element's differed by more."}, "notes": ["A Bader charge is not an oxidation state: in a salt it's usually smaller, and in an alloy it also counts how the atoms share the space.", "Our own script averages the atoms' charges, and gives any maximum of the density on a bond between two like atoms of a non-metal or metalloid to those atoms.", "Electrons between the atoms, as in an electride, count as an atom's unless the density has a maximum there.", "The remaining notes are on the crystal's structure and ground state.", "A real form can lie above another if it is made at high pressure or temperature. DFT can also misrank two forms, as r²SCAN puts rutile above anatase, and hcp Co above bcc.", "Dy is calculated as trivalent, with its 4f electrons held in the core, so their moment and levels are left out. Its PAW file is pslibrary's, regenerated with an added f projector that was set by agreement with VASP.", "r²SCAN puts the magnetic metals Cr, Fe and Co too low in energy beside many of their compounds, so one that has been made can seem unstable, most of all where that element is among its competing phases.", "r²SCAN can give a metal moments that are too large, or that the real one lacks, and can choose the wrong order."], "caution": "The crystal's structure or ground state is in some doubt; see the notes after the results.", "structure": {"cell": {"a": 6.932, "b": 4.217, "c": 6.779}, "sites": [["Dy", "4c", 0.0233, 0.25, 0.1888], ["Co", "4c", 0.3516, 0.25, 0.9313], ["Si", "4c", 0.1927, 0.25, 0.6073]], "relaxed_in": "r²SCAN", "starting_structure": "a measured one from the Crystallography Open Database"}, "values": {"mean_charges_e": {"Dy": 1.44, "Co": -0.66, "Si": -0.78}, "mean_basin_volumes_Å3": {"Dy": 15.8, "Co": 15.1, "Si": 18.6}}, "ground_state": {"method": "r²SCAN", "program": "our DFT code", "energy_above_hull_meV_per_atom": 42, "magnetic_order_without_4f_moments": "antiferromagnetic"}, "notes_on_the_results": {"notes": ["The remaining notes are on the crystal's structure and ground state.", "The crystal lies 42 meV per atom above another structure of this formula, one built by analogy with a form of TbCoSi, in space group P4/nmm."]}, "run_times": {"this_property": ["Our DFT code, r²SCAN single point with Bader charges (12 atoms, 450 k-points, spin-polarised): 57 s on 16 vCPUs (AMD EPYC)."]}}